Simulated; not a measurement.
{"formula": "CaFe3Si2O8(OH)", "space_group": "P2_1/c", "property": "altermagnetism and spin splitting", "method": {"name": "r²SCAN+U (U = 2.5 eV on Fe)", "program": "dft", "known_error": "Its classing of a given order agreed with a second analysis for all 137 antiferromagnets in our tests, so it is as sure as the calculated order and structure."}, "notes": ["In the calculated order, spins are parallel out to 2.87 Å, and opposed in all of the Fe1–Fe1 pairs at 2.99 Å and in none of the Fe1–Fe3 pairs at 3.01 Å. An element's sites are numbered as they come in the structure. The real crystal's pattern can be another.", "The remaining notes are on the crystal's structure and ground state.", "In our tests on oxides, the gap in r²SCAN with a U missed measured ones by 0.5 eV on average, and was about as often too wide as too narrow.", "r²SCAN+U can choose the wrong magnetic order, or give one to a crystal that really has none."], "caution": "The crystal's structure or ground state is in some doubt; see the notes after the results.", "structure": {"cell": {"a": 5.885, "b": 8.797, "c": 13.022, "beta": 90.4}, "sites": [["Ca", "4e", 0.2454, 0.1299, 0.1879], ["Fe", "4e", 0.005, 0.5486, 0.8898], ["Fe", "4e", 0.2486, 0.2415, 0.9421], ["Fe", "4e", 0.4928, 0.5531, 0.8895], ["H", "4e", 0.2585, 0.0671, 0.7732], ["Si", "4e", 0.2485, 0.6308, 0.4592], ["Si", "4e", 0.253, 0.7274, 0.6793], ["O", "4e", 0.0171, 0.7279, 0.4363], ["O", "4e", 0.0204, 0.6722, 0.1713], ["O", "4e", 0.2453, 0.0279, 0.8991], ["O", "4e", 0.2542, 0.6011, 0.5846], ["O", "4e", 0.2582, 0.609, 0.7771], ["O", "4e", 0.26, 0.1103, 0.7033], ["O", "4e", 0.2699, 0.0314, 0.4902], ["O", "4e", 0.4813, 0.6676, 0.1707], ["O", "4e", 0.4812, 0.7257, 0.4338]], "relaxed_in": "r²SCAN+U (U = 2.5 eV on Fe)", "starting_structure": "a measured one from the Crystallography Open Database"}, "values": {"is_altermagnet": false, "largest_spin_moment_within_a_sphere_μB": 3.94, "best_other_order_less_best_altermagnet_meV_per_magnetic_atom": -3.7}, "ground_state": {"method": "r²SCAN+U", "program": "dft", "energy_above_hull_meV_per_atom": 0, "magnetic_order": "antiferromagnetic"}, "notes_on_the_results": {"notes": ["It isn't an altermagnet, since an inversion takes one spin's atoms to the other's, which makes the two spins' bands the same at every k-point. Of the orders that were searched, the best altermagnet lies 3.7 meV per Fe higher. That compares the best order of each sort on the structure and k-points of the search's rougher runs, and so leaves out what each gains by relaxing.", "The remaining notes are on the crystal's structure and ground state.", "The lowest calculated mixture of competing phases rests on the fitted energy of Fe, with which that metal's compounds are usually off by 0.1 eV for each of its atoms, and seldom by over 0.3. Alloys and other metal-rich compounds of Fe are left out in r²SCAN+U, and one of them might lower the mixture."]}}